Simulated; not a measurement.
{"material": "amorphous Al₄₅Si₄₃P₁₂ oxide", "nominal_atomic_percent": {"Al": 15.87, "O": 64.73, "P": 4.23, "Si": 15.17}, "how_its_cells_were_made": "The learned potential PET-MAD-S 1.6 cooled 6 melts of about 99 atoms (starting temperature 3900 to 4200 K) at 85 to 93 K/ps, with its pressure corrected to DFT's, to 45% of their starting temperature, and then to 300 K in a few ps. VASP, in r²SCAN+rVV10 without spin, then relaxed each glass's atoms and volume at 0 K. Springs kept the hot anions from pairing. So fast a quench leaves more disorder than a real glass has, and the composition may really crystallise or unmix.", "cell": "Number 3 of 6. One cell's values scatter about the glass's.", "atoms_in_the_cell": {"Al": 15, "O": 65, "P": 5, "Si": 15}, "structure": {"method": "A learned potential's quench, last relaxed in r²SCAN+rVV10 by our DFT code.", "cubic_cell_side_angstrom": 11.002, "positions_angstrom": {"Al": [[6.33, 6.05, 2.05], [6.08, 0.15, 2.65], [9.95, 1.77, 2.18], [0.99, 8.36, 3.04], [1.75, 9.19, 7.36], [8.97, 4.81, 1.41], [10.37, 6.78, 4.58], [0.86, 3.94, 6.36], [10.43, 7.83, 0.51], [7.46, 2.32, 0.69], [7.1, 6.89, 5.06], [2.82, 6.2, 8.84], [10.7, 9.34, 5.66], [6.76, 2.84, 3.78], [1.85, 0.02, 4.48]], "O": [[10.74, 3.97, 10.05], [6.14, 10.95, 4.43], [9.09, 10.15, 5.59], [3.56, 8.64, 1.2], [8.34, 5.01, 9.49], [1.67, 7.57, 8.15], [9.07, 2.98, 1.22], [0.15, 0.26, 4.9], [10.78, 2.84, 3.42], [6.68, 9.85, 6.7], [10.59, 8.52, 4.03], [9.08, 0.81, 3.34], [1.56, 9.37, 5.63], [1.44, 5.49, 6.91], [7.13, 9.82, 2.28], [9.99, 5.23, 2.77], [1.59, 2.12, 10.32], [8.97, 10.43, 9.24], [0.08, 1.05, 1.06], [6.38, 10.63, 9.26], [4.96, 6.59, 1.11], [6.04, 5.97, 3.85], [7.83, 0.63, 0.31], [2.95, 0.74, 5.61], [2.16, 9.78, 3.06], [0.5, 10.95, 9.87], [1.12, 6.61, 3.72], [5.96, 4.57, 8.39], [10.47, 6.14, 8.54], [7.6, 1.1, 7.55], [1.94, 1.36, 3.22], [2.31, 0.01, 0.56], [6.6, 6.53, 6.67], [4.2, 6.4, 7.88], [5.0, 0.76, 7.29], [4.46, 9.65, 5.74], [10.72, 7.46, 6.27], [0.77, 3.01, 7.84], [7.36, 9.04, 10.94], [10.53, 8.46, 9.92], [8.3, 3.63, 3.9], [4.92, 4.7, 5.99], [0.05, 9.74, 7.65], [8.68, 6.57, 4.62], [5.2, 3.58, 3.62], [3.02, 10.2, 7.89], [3.49, 5.65, 4.0], [8.13, 3.42, 7.49], [9.31, 8.86, 1.42], [0.84, 8.13, 1.37], [6.81, 2.36, 5.54], [6.66, 1.81, 2.31], [3.21, 7.06, 10.35], [10.51, 4.69, 5.3], [7.03, 2.84, 10.07], [2.61, 6.29, 1.62], [9.25, 1.84, 5.85], [7.41, 7.39, 1.85], [1.79, 3.23, 5.13], [9.8, 6.08, 0.24], [7.23, 4.73, 1.42], [4.46, 10.88, 2.1], [2.21, 4.65, 9.44], [6.4, 8.46, 4.65], [1.86, 4.08, 2.66]], "P": [[7.8, 8.78, 1.43], [7.92, 2.22, 6.55], [3.59, 7.15, 0.79], [1.11, 0.8, 10.98], [5.95, 9.72, 5.32]], "Si": [[3.11, 10.14, 1.75], [9.79, 4.14, 3.96], [9.88, 5.31, 9.76], [9.57, 0.48, 4.84], [0.5, 6.66, 7.42], [1.49, 2.81, 3.64], [4.86, 4.91, 4.41], [5.43, 5.62, 7.25], [10.46, 9.85, 9.16], [1.14, 3.46, 9.34], [2.22, 5.6, 3.05], [7.68, 10.5, 10.22], [6.36, 0.07, 7.74], [7.3, 3.91, 8.92], [3.76, 10.91, 6.66]]}}, "density": {"method": "The volume that VASP's r²SCAN+rVV10 gave after the learned potential's quench.", "known_error": "It was 4% from the measured density (root mean square) in 45 oxide glasses and dense films.", "g_per_cm3": 2.52}, "thermal_conductivity": {"method": "Calculated by the harmonic theory of Allen and Feldman, in r²SCAN+rVV10 without spin, by our plane-wave PAW DFT code. That relaxed the cell's atoms again at its volume, to 0.003 eV/Å, and found its force constants by perturbation theory, at 500 eV and Γ. They were interpolated to 4×4×4 wavevectors, with the long-ranged forces of the Born charges. A mode's diffusivity sums its couplings to the others by the heat flux, and we gave that sum's delta function a Gaussian's standard deviation of 1.5 meV, which is four spacings of the lower half of the modes. The modes have Bose–Einstein statistics, and the structure is frozen at every temperature. Anharmonicity, the long free paths of sound waves, any electrons' heat and a film's interfaces are left out.", "known_error": "It usually reads low, and it failed its check on films. For about 55 bulk oxide glasses at room temperature, it gave a median 0.8 of the measured value, and 0.65 to 1.1 for eight in ten. About a quarter of those were measured as diffusivities, which we multiplied by our own heat capacities. For 19 oxide and nitride films the median was 0.8 too, but that range was 0.5 to 1.6, and it predicted the changes between one laboratory's films no better than assuming none. In–Zn and In–Ga–Zn oxides read 0.45 to 0.75, and no oxide of Hf or Zr could be checked. Other temperatures are nearly unchecked, and the cold values can be much lower still, as Si₃N₄'s was at 100 K.", "at_300_k_w_per_m_k": 0.965, "along_x_y_and_z_at_300_k_w_per_m_k": [0.947, 0.906, 1.04], "by_temperature_w_per_m_k": {"100 K": 0.475, "150 K": 0.665, "200 K": 0.799, "250 K": 0.894, "300 K": 0.965, "400 K": 1.06, "500 K": 1.12, "600 K": 1.16}}, "dielectric_response": {"method": "Perturbation theory in r²SCAN+rVV10 by our DFT code, on a shifted 2×2×2 mesh, with the ions' part from the harmonic modes at Γ. One soft mode can dominate that part in a cell.", "known_error": "These weren't themselves checked against measurements. In 356 oxide cells both constants were a median 2% above those of a method in VASP, whose static constant erred by about 25% against measured oxides. That one was 1.6 to 1.8 times too high for five of nine films with much La or Zr, and only 0.4 to 0.6 of the four highest measured constants, those of Nb₂O₅, SrTa₂O₆, LaLuO₃ and a bismuth borate.", "electronic_dielectric_constant": 2.35, "static_dielectric_constant": 5.3, "mean_born_charges_e": {"Al": 2.76, "O": -1.65, "P": 3.67, "Si": 3.17}}, "run_times": ["r²SCAN+rVV10 relaxation, perturbation theory with a field and Allen–Feldman sums in our DFT code (100 atoms): 329 s on 16 vCPUs (AMD EPYC)."]}